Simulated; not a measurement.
{"formula": "KNbO3", "space_group": "Pm-3m", "property": "the elastic constants, and the bulk, shear and Young's moduli, in a hybrid", "method": {"name": "small strains in a hybrid, starting from the crystal as relaxed in HSEsol", "program": "dft", "run_in": "HSEsol", "as_run": ["The DFT code strained the relaxed crystal in HSEsol. Its stresses are corrected for a coarse k-mesh by runs of r²SCAN."], "in_general": "The crystal is strained slightly along each independent direction, in the hybrid that relaxed it and its own magnetic order. Each cell's atoms are relaxed on a coarse k-mesh, and r²SCAN's change of stress on a fine one corrects for that, except in a magnetic or correlated insulator, or where a strain nearly closes r²SCAN's gap. The moduli are Hill's means at 0 K. The DFT code relaxes the crystal and each strained cell's atoms, and gives the stresses. Our own scripts combine them and fit the constants."}, "notes": ["The DFT code strained the relaxed crystal in HSEsol. Its stresses are corrected for a coarse k-mesh by runs of r²SCAN."], "structure": {"cell": {"a": 3.956}, "sites": [["K", "1a", 0, 0, 0], ["Nb", "1b", 0.5, 0.5, 0.5], ["O", "3c", 0, 0.5, 0.5]], "relaxed_in": "HSEsol", "starting_structure": "a calculated one from the Materials Project"}, "values": {"bulk_modulus_in_GPa": 213, "shear_modulus_in_GPa": 134, "Young's_modulus_in_GPa": 332}, "notes_on_the_results": {"notes": ["Elastic constants in GPa (atoms relaxed under strains of about 1%): C₁₁ = 463, C₁₂ = 87.4, C₄₄ = 106.", "A polycrystal, by Hill's mean: bulk modulus 213 GPa, shear modulus 134 GPa, Young's modulus 332 GPa, Poisson's ratio 0.24.", "Held at the hybrid's lattice and not its own, and with its atoms relaxed, r²SCAN gives a bulk modulus of 223 GPa and a shear modulus of 134 GPa."]}, "run_times": {"this_calculation": ["r²SCAN relaxation in a fixed cell for the elastic constants, 3 runs (5 atoms, 500 k-points, 1 step): 2 to 5 s each on 4 vCPUs (AMD EPYC), summing to 12 s.", "HSEsol relaxation in a fixed cell for the elastic constants, 2 runs (5 atoms, 5×5×5 k-mesh, 1 step): 8 s each on 16 vCPUs (AMD EPYC).", "r²SCAN single point for the elastic constants, 4 runs (5 atoms): from 1 s (5×5×5 k-mesh) to 3 s (500 k-points) on 4 vCPUs (AMD EPYC), summing to 9 s.", "Together these used 5.7 vCPU-minutes."]}}